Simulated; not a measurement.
{"title": "Si₃H₈(g) → Si₃H₇* + H*, at the two atoms of one dimer (bare Ge and bare Ge) on Ge(001)-2×1", "sort": "dissociative adsorption", "process": "epitaxy on Ge from the vapour, or its doping, pretreatment or contamination", "equation": "Si₃H₈(g) → Si₃H₇* + H*", "surface": "Ge(001)-2×1: rows of dimers, eight to a cell. It is clean. The site is the two atoms of one dimer (Ge and Ge), which are bare. In the equation, * marks a group on the surface.", "molecules": ["trisilane"], "series": [{"series": "dissociative adsorption, as the reaction changes (crystal: Ge; face: (001)-2×1; cover of the other sites: none; at the two atoms of one dimer (bare Ge and bare Ge))", "what_changes": "the reaction", "here": "Si₃H₈(g) → Si₃H₇* + H*"}, {"series": "dissociative adsorption, as the crystal changes (reaction: Si₃H₈(g) → Si₃H₇* + H*; face: (001)-2×1; cover of the other sites: none; site: the two atoms of one dimer)", "what_changes": "the crystal", "here": "Ge, at the two atoms of one dimer (bare Ge and bare Ge)"}, {"series": "dissociative adsorption, as the face changes (reaction: Si₃H₈(g) → Si₃H₇* + H*; crystal: Ge; cover of the other sites: none)", "what_changes": "the face", "here": "(001)-2×1, at the two atoms of one dimer (bare Ge and bare Ge)"}, {"series": "dissociative adsorption, as the cover of the other sites changes (reaction: Si₃H₈(g) → Si₃H₇* + H*; crystal: Ge; face: (001)-2×1; at the two atoms of one dimer (bare Ge and bare Ge))", "what_changes": "the cover of the other sites", "here": "none"}, {"series": "dissociative adsorption, as the site changes (reaction: Si₃H₈(g) → Si₃H₇* + H*; crystal: Ge; face: (001)-2×1; cover of the other sites: none)", "what_changes": "the site", "here": "at the two atoms of one dimer (bare Ge and bare Ge)"}], "method": {"slab": "The slab has 7 atomic layers, and was built at the bulk's r²SCAN+rVV10 lattice constants. Its lowest two layers are held, as is the underside's ending of H. The top's reconstruction and cover were chosen, and weren't tested against others. For this record DFT relaxed all but the 64 held atoms of the slab's 144 (Ge₁₁₂H₃₂), in a periodic cell of 16.00 by 16.00 Å at 90° (2.56 nm²) that is 27.5 Å high.", "dft": "Plane-wave PAW DFT in our DFT code, with a cutoff of 510 eV (around which the plane waves fade out), the single k-point (0.25, 0.25), Gaussian smearing of 0.02 eV and a dipole correction. Each gas is one molecule in a box, at the same cutoff. Structures were converged on r²SCAN+rVV10's own forces, to 0.03 eV/Å unless a doubt says otherwise, by our optimiser, in which a learned potential only chooses the next point. Each energy is then a single point with a search for lower electronic states, magnetic ones included. The values in HSE06-D3(BJ), rev-vdW-DF2 and RPBE are such single points on r²SCAN+rVV10's structures, and not those methods' own minima or saddles. RPBE has no dispersion term, so can put a state that dispersion binds, as it does a large adsorbed molecule, far too high.", "search": "Paths were searched with the potential PET-MAD (PET-MAD-S 1.6, learned from r²SCAN without spin), with D3(BJ) added. From 2 choices of reacting atoms it relaxed 224 poses with the bonds half made, tried to climb from 39 of them to saddles, and drove the bonds from 20 other starts, and found 12 paths, repeats included. Some of those tries were on this slab with its other bare atoms of group IV capped by H, since the potential can let them catch the fragments. A saddle from there was only a first guess on the bare slab. 3 of the lowest paths were then tried in DFT. The record gives one that runs downhill from the gas if there is one, and otherwise the lowest, preferring those without side reactions. Each saddle has a negative curvature in DFT, and was followed down on both sides. A lower path, or another reaction altogether, may exist. Any barrier between the gas and the path's start wasn't searched for in DFT.", "zero_point_terms": "They are harmonic, from the vibrations of 17 atoms at and around the reacting bonds, with all the others held. Each is for r²SCAN+rVV10's own states, and needn't suit a method whose value is between others.", "warnings": "The optimiser's points go through the program's interface for dynamics, which can warn of a trajectory's energy whenever the search jumps to an unrelated structure. A real change of electronic state at a given structure shows against its single point, and is then listed as a doubt."}, "known_errors": ["This sort of step missed our check against measurements. Against 3 measured activation energies of hydrides' and HCl's sticking on Si(001) and Ge(001), with zero-point terms added and the lowest of our mechanisms for each, r²SCAN+rVV10 was off by 0.33 eV on average (98% of their mean size), and too low in each. On the same structures the error was 0.26 eV (77%) in HSE06-D3(BJ), 0.21 eV (62%) in rev-vdW-DF2, 0.19 eV (57%) in RPBE. An apparent activation energy of sticking is only a rough measure of the saddle's energy from the gas.", "In 94 random steps of this kind, a second search with two to four times the tries found a path more than 0.1 eV lower, or one with no barrier, in 6, where barriers averaged 1.0 eV. Six slower ones hadn't ended, and neither search can find a mechanism that wasn't among its routes.", "On our structures, mostly of non-metals, VASP's single points repeated 133 of r²SCAN+rVV10's barriers to 0.008 eV on average (1% of their mean size), and 159 reaction energies to 0.012 eV (1%). A finer k-mesh moved such values by under 0.01 eV on average (under 1%), and by 0.17 eV at most.", "Energies are electronic ones, extrapolated to no smearing, with no zero-point, thermal or entropy terms and no spin–orbit coupling. They hold for this slab and coverage, and the slab's size wasn't varied for this case."], "reacting_bonds": {"site_and_mechanism": "Si₃H₇ goes to a surface Ge atom and H to the other", "bonds_to_form": ["Si146–Ge12", "H147–Ge11"], "bonds_to_break": ["Si146–H147"]}, "outcome": "One saddle was found on the path.", "values": [{"quantity": "barrier", "definition": "The energy of the saddle less that of the adsorbed complex. The path itself starts 0.20 eV above the latter, and no barrier between those two was calculated.", "eV": {"r²SCAN+rVV10": 0.49, "HSE06-D3(BJ)": 0.65, "rev-vdW-DF2": 0.56, "RPBE": 0.33}, "agreement": "The slab's 3 methods with dispersion span 0.16 eV, or 33% of r²SCAN+rVV10's value.", "zero_point_term_to_add_eV": {"r²SCAN+rVV10": -0.05}}, {"quantity": "saddle's energy from the gas", "definition": "The energy of the saddle less that of the reactants apart. It's negative where the saddle lies below the gas's level.", "eV": {"r²SCAN+rVV10": -0.26, "HSE06-D3(BJ)": -0.42, "rev-vdW-DF2": -0.07, "RPBE": 0.82}, "agreement": "The slab's 3 methods with dispersion agree on the sign, and span 0.35 eV, or 135% of r²SCAN+rVV10's value. RPBE, without dispersion, has the opposite sign to r²SCAN+rVV10.", "zero_point_term_to_add_eV": {"r²SCAN+rVV10": -0.04}}, {"quantity": "reverse barrier", "definition": "The energy of the saddle less that of the path's end.", "eV": {"r²SCAN+rVV10": 1.71, "HSE06-D3(BJ)": 1.75, "rev-vdW-DF2": 1.46, "RPBE": 1.46}, "agreement": "The slab's 3 methods with dispersion span 0.29 eV, or 17% of r²SCAN+rVV10's value.", "zero_point_term_to_add_eV": {"r²SCAN+rVV10": -0.06}}, {"quantity": "largest rise", "definition": "Each method's own largest rise from one state to a later one, between the reactants and the products, among the states that it calculated. In r²SCAN+rVV10 it's from the adsorbed complex to the saddle.", "eV": {"r²SCAN+rVV10": 0.49, "HSE06-D3(BJ)": 0.65, "rev-vdW-DF2": 0.56, "RPBE": 0.82}, "agreement": "The slab's 3 methods with dispersion span 0.16 eV, or 33% of r²SCAN+rVV10's value.", "zero_point_term_to_add_eV": {"r²SCAN+rVV10": -0.05}}, {"quantity": "adsorption energy", "definition": "The energy of the adsorbed complex less that of the reactants apart. It's negative where the gas binds, before it reacts. Only places near the reacting sites were searched.", "eV": {"r²SCAN+rVV10": -0.75, "HSE06-D3(BJ)": -1.07, "rev-vdW-DF2": -0.63, "RPBE": 0.49}, "agreement": "The slab's 3 methods with dispersion agree on the sign, and span 0.44 eV, or 59% of r²SCAN+rVV10's value. RPBE, without dispersion, has the opposite sign to r²SCAN+rVV10.", "zero_point_term_to_add_eV": {"r²SCAN+rVV10": 0.01}}, {"quantity": "reaction energy", "definition": "The energy of the path's end less that of the reactants apart. It's negative where the step releases energy. The product is the minimum in which this path ends, and may not be the lowest.", "eV": {"r²SCAN+rVV10": -1.97, "HSE06-D3(BJ)": -2.17, "rev-vdW-DF2": -1.53, "RPBE": -0.64}, "agreement": "The slab's 3 methods with dispersion agree on the sign, and span 0.64 eV, or 32% of r²SCAN+rVV10's value. RPBE, without dispersion, has the same sign as r²SCAN+rVV10.", "zero_point_term_to_add_eV": {"r²SCAN+rVV10": 0.02}}], "rate_constants": {"about": "log₁₀ of rates in s⁻¹ over one saddle at one site, by harmonic transition-state theory. Each takes its method's energies, and r²SCAN+rVV10's quantum vibrations of the atoms that the zero-point terms cover, with those under 50 cm⁻¹ raised to that. The spread is that of the methods with dispersion. It isn't the whole error, since tunnelling, other paths, anharmonic motion and the other atoms' entropy are left out. None is given where a barrier is too low for the theory, or from a molecule that the method binds by under 3kT. They haven't been checked against measurements, and aren't rates of growth or etching.", "tables": [{"of": "From the gas over the saddle. It's for a free site and an ideal gas at 1 Torr, and holds while adsorbed molecules mostly desorb again. None is given where they would mostly fill the site.", "rates": [{"celsius": 300, "log10_per_second": {"r²SCAN+rVV10": 2.1, "HSE06-D3(BJ)": 3.5, "rev-vdW-DF2": 0.4, "RPBE": -7.4}, "spread_in_decades": 3.1}, {"celsius": 400, "log10_per_second": {"r²SCAN+rVV10": 1.8, "HSE06-D3(BJ)": 2.9, "rev-vdW-DF2": 0.3, "RPBE": -6.3}, "spread_in_decades": 2.6}, {"celsius": 500, "log10_per_second": {"r²SCAN+rVV10": 1.5, "HSE06-D3(BJ)": 2.6, "rev-vdW-DF2": 0.3, "RPBE": -5.5}, "spread_in_decades": 2.3}]}, {"of": "From the adsorbed complex over the saddle. The molecule can desorb instead, so this doesn't rank gases by how readily they react.", "rates": [{"celsius": 300, "log10_per_second": {"r²SCAN+rVV10": 8.2, "HSE06-D3(BJ)": 6.9, "rev-vdW-DF2": 7.6, "RPBE": null}, "spread_in_decades": 1.3}, {"celsius": 400, "log10_per_second": {"r²SCAN+rVV10": 8.8, "HSE06-D3(BJ)": 7.7, "rev-vdW-DF2": 8.3, "RPBE": null}, "spread_in_decades": 1.1}, {"celsius": 500, "log10_per_second": {"r²SCAN+rVV10": 9.3, "HSE06-D3(BJ)": 8.3, "rev-vdW-DF2": 8.8, "RPBE": null}, "spread_in_decades": 1.0}]}, {"of": "Backwards from the path's end over the saddle.", "rates": [{"celsius": 300, "log10_per_second": {"r²SCAN+rVV10": -1.6, "HSE06-D3(BJ)": -2.0, "rev-vdW-DF2": 0.6, "RPBE": 0.5}, "spread_in_decades": 2.6}, {"celsius": 400, "log10_per_second": {"r²SCAN+rVV10": 0.6, "HSE06-D3(BJ)": 0.2, "rev-vdW-DF2": 2.4, "RPBE": 2.4}, "spread_in_decades": 2.2}, {"celsius": 500, "log10_per_second": {"r²SCAN+rVV10": 2.2, "HSE06-D3(BJ)": 1.9, "rev-vdW-DF2": 3.8, "RPBE": 3.8}, "spread_in_decades": 1.9}]}]}, "notes": ["HSE06-D3(BJ)'s values are less sure, since the program warned of the path's end (dispersion reference change)."], "states": {"about": "All of these are r²SCAN+rVV10's, unless a key names another method. An atom's number is its place in the cell, and a bonded neighbour is any atom within about 1.3 times the sum of the covalent radii, which at a saddle can be a mere contact. Energies count from the surface before the step, with any arriving gas far away. An imaginary wavenumber is from DFT's curvature along a direction that the optimiser's model gave, so its size is a lower limit. Stiff vibrations are the harmonic ones above 1300 cm⁻¹, of the atoms around the reacting bonds alone. Bader's charges are left out where their basins were doubtful, and on a slab with covalent bonds between like atoms, where their signs can mislead. Löwdin's are on another scale, and are too positive by the electrons that their orbitals miss, as their mean shows. A slab's gap and edges are those of the whole thin slab at its k-points, surface states and underside included, so they aren't the material's own. Those points omit Γ, so they can overstate even the slab's gap, and serve only to compare states. Where a molecule has no bound empty level, its LUMO is a state of its box. The dipole is the whole cell's, and is positive where its positive end is on top.", "in_order": [{"state": "the surface before the step", "is": "a minimum", "bonded_neighbours_Å": {"Ge11": "Ge27 2.44, Ge23 2.44, Ge12 2.53", "Ge12": "Ge24 2.53, Ge28 2.53, Ge11 2.53"}, "loewdin_charges_e": {"Ge11": 0.2, "Ge12": -0.09, "mean of all atoms": 0.03}, "gap_eV": {"r²SCAN+rVV10": 0.72, "HSE06-D3(BJ)": 1.07}, "band_edges_from_the_vacuum_eV": {"r²SCAN+rVV10": {"highest_filled": -5.14, "lowest_empty": -4.41}, "HSE06-D3(BJ)": {"highest_filled": -5.23, "lowest_empty": -4.15}}, "dipole_e_Å": -0.1}, {"state": "the arriving gas", "is": "a molecule of Si₃H₈", "lengths_Å": {"Si146–H147": 1.48}, "stiff_vibrations_per_cm": [2191, 2198, 2209, 2213, 2217, 2218, 2220, 2222], "bonded_neighbours_Å": {"Si146": "H147 1.48, H149 1.49, H148 1.49, Si145 2.34", "H147": "Si146 1.48"}, "loewdin_charges_e": {"Si146": 0.4, "H147": -0.06, "mean of all atoms": 0.05}, "homo_lumo_gap_eV": {"r²SCAN+rVV10": 6.35, "HSE06-D3(BJ)": 6.88}}, {"state": "the adsorbed complex", "is": "a minimum off the path, the lowest that was found with the gas whole, which may lie at another site", "energy_eV": -0.75, "lengths_Å": {"Si146–H147": 1.48, "H155–Ge16": 1.84, "Si145–Ge16": 3.06}, "stiff_vibrations_per_cm": [1445, 2190, 2191, 2207, 2215, 2217, 2223, 2224], "bonded_neighbours_Å": {"Ge16": "H155 1.84, Ge32 2.47, Ge28 2.47, Ge15 2.60", "Si145": "H154 1.48, H155 1.63, Si150 2.34, Si146 2.34", "Si146": "H148 1.48, H147 1.48, H149 1.49, Si145 2.34", "H147": "Si146 1.48", "H155": "Si145 1.63, Ge16 1.84"}, "loewdin_charges_e": {"Ge16": 0.17, "Si145": 0.27, "Si146": 0.41, "H147": -0.05, "H155": -0.07, "mean of all atoms": 0.03}, "gap_eV": {"r²SCAN+rVV10": 0.71, "HSE06-D3(BJ)": 1.06}, "dipole_e_Å": 0.13, "other_bonds_since_the_reactants": "Ge16–H155 formed"}, {"state": "the path's start", "is": "a minimum", "energy_eV": -0.55, "lengths_Å": {"Si146–Ge12": 3.47, "H147–Ge11": 1.93, "Si146–H147": 1.55}}, {"state": "the saddle", "is": "a saddle", "energy_eV": -0.26, "lengths_Å": {"Si146–Ge12": 2.8, "H147–Ge11": 1.71, "Si146–H147": 1.73}, "angles_deg": {"H147–Si146–Ge12": 76, "Si146–H147–Ge11": 127}, "imaginary_wavenumber_per_cm": 184, "stiff_vibrations_per_cm": [1467, 1833, 2118, 2163, 2184, 2199, 2213, 2216], "bonded_neighbours_Å": {"Ge11": "H147 1.71, Ge27 2.45, Ge23 2.47, Ge12 2.52", "Ge12": "Ge28 2.46, Ge24 2.49, Ge11 2.52, Si146 2.80", "Si146": "H148 1.48, H149 1.50, H147 1.73, Si145 2.34, Ge12 2.80", "H147": "Ge11 1.71, Si146 1.73"}, "loewdin_charges_e": {"Ge11": 0.15, "Ge12": -0.15, "Si146": 0.43, "H147": -0.06, "mean of all atoms": 0.03}, "gap_eV": {"r²SCAN+rVV10": 0.79, "HSE06-D3(BJ)": 1.14}, "dipole_e_Å": 0.04}, {"state": "the path's end", "is": "a minimum", "energy_eV": -1.97, "lengths_Å": {"Si146–Ge12": 2.39, "H147–Ge11": 1.54, "Si146–H147": 3.92}, "stiff_vibrations_per_cm": [1888, 2037, 2180, 2182, 2191, 2197, 2214, 2236], "bonded_neighbours_Å": {"Ge11": "H147 1.54, Ge23 2.46, Ge27 2.46, Ge12 2.50", "Ge12": "Si146 2.39, Ge28 2.46, Ge24 2.46, Ge11 2.50", "Si146": "H149 1.49, H148 1.49, Si145 2.35, Ge12 2.39", "H147": "Ge11 1.54"}, "loewdin_charges_e": {"Ge11": 0.09, "Ge12": -0.01, "Si146": 0.28, "H147": -0.02, "mean of all atoms": 0.03}, "gap_eV": {"r²SCAN+rVV10": 0.8, "HSE06-D3(BJ)": 1.16}, "dipole_e_Å": 0.2}]}, "structures": {"about": "Positions in Å of the reacting groups and the atoms that hold them, with the vacuum along +z. The slab is periodic in its plane, so two bonded atoms may be printed a cell apart. The minima and saddles are r²SCAN+rVV10's.", "the path's start": "Ge11 8.92 8.01 14.99; Ge12 11.39 7.99 15.66; Ge23 8.09 5.86 14.13; Ge24 11.91 6.10 14.10; Ge27 8.10 10.15 14.10; Ge28 11.91 9.89 14.11; Si145 10.65 9.45 18.56; Si146 8.93 7.92 18.11; H147 8.22 8.25 16.77; H148 9.40 6.52 17.96; H149 7.79 7.96 19.06; Si150 12.69 8.35 18.94; H151 12.52 6.88 18.76; H152 13.73 8.85 18.01; H153 13.15 8.59 20.33; H154 10.76 10.43 17.44; H155 10.22 10.23 19.76", "the saddle": "Ge11 8.82 8.03 15.04; Ge12 11.30 8.06 15.46; Ge23 8.09 5.85 14.13; Ge24 11.92 6.07 14.11; Ge27 8.09 10.16 14.06; Ge28 11.89 9.94 13.97; Si145 11.64 10.19 18.04; Si146 9.95 8.59 17.85; H147 8.68 8.22 16.73; H148 10.41 7.28 18.38; H149 8.79 9.03 18.70; Si150 13.67 9.02 17.96; H151 13.41 7.57 18.13; H152 14.36 9.25 16.66; H153 14.57 9.49 19.05; H154 11.64 11.14 16.84; H155 11.49 11.13 19.20", "the path's end": "Ge11 8.67 8.00 15.28; Ge12 11.17 8.01 15.34; Ge23 8.11 5.91 14.12; Ge24 11.90 6.03 14.06; Ge27 8.11 10.09 14.12; Ge28 11.88 9.98 14.04; Si145 13.73 9.64 17.80; Si146 12.06 8.01 17.56; H147 8.22 8.00 16.76; H148 12.63 6.67 17.87; H149 10.97 8.29 18.53; Si150 15.83 8.63 17.93; H151 15.95 7.67 19.06; H152 15.97 7.72 16.70; H153 16.98 9.55 17.91; H154 13.72 10.58 16.64; H155 13.55 10.44 19.05"}, "run_times": ["relaxations with the learned potential PET-MAD and D3(BJ) (144 atoms): 27 s on 8 vCPUs (AMD EPYC).", "r²SCAN+rVV10 relaxation in our DFT code, with the learned potential PET-MAD choosing the steps, 5 runs (144 to 155 atoms): 70 to 379 s each on 16 vCPUs (AMD EPYC, Intel Xeon).", "r²SCAN+rVV10 single point in our DFT code, with a search for lower electronic states, 8 runs (144 to 155 atoms): 153 to 1,621 s each on 16 vCPUs (AMD EPYC, Intel Xeon).", "search for the step's paths with the learned potential PET-MAD and D3(BJ), 2 runs (155 to 169 atoms): 1,880 to 2,542 s each on 16 vCPUs (AMD EPYC, Intel Xeon).", "r²SCAN+rVV10 relaxation of a molecule in our DFT code, with the learned potential PET-MAD choosing the steps (11 atoms): 22 s on 8 vCPUs (AMD EPYC).", "r²SCAN+rVV10 single point of a molecule in our DFT code, with a search for lower electronic states (11 atoms): 31 s on 8 vCPUs (AMD EPYC).", "r²SCAN+rVV10 search for saddles and their ends in our DFT code, with the learned potential PET-MAD choosing the steps (155 atoms): 3,401 s on 16 vCPUs (Intel Xeon).", "rev-vdW-DF2 single point of a molecule in our DFT code, with a search for lower electronic states (11 atoms): 13 s on 8 vCPUs (AMD EPYC).", "RPBE single point of a molecule in our DFT code, with a search for lower electronic states (11 atoms): 8 s on 8 vCPUs (AMD EPYC).", "HSE06-D3(BJ) single point of a molecule in our DFT code, with a search for lower electronic states (11 atoms): 28 s on 8 vCPUs (AMD EPYC).", "rev-vdW-DF2 single point in our DFT code, with a search for lower electronic states (144 atoms): 159 s on 16 vCPUs (AMD EPYC).", "RPBE single point in our DFT code, with a search for lower electronic states (144 atoms): 130 s on 16 vCPUs (AMD EPYC).", "HSE06-D3(BJ) single point in our DFT code, with a search for lower electronic states (144 atoms): 44 s on one H200.", "rev-vdW-DF2 single points on 3 structures in our DFT code, with a search for lower electronic states (155 atoms): 582 s on 16 vCPUs (AMD EPYC).", "RPBE single points on 3 structures in our DFT code, with a search for lower electronic states (155 atoms): 1,478 s on 16 vCPUs (Intel Xeon).", "HSE06-D3(BJ) single points on 3 structures in our DFT code, with a search for lower electronic states (155 atoms): 131 s on one H100.", "r²SCAN+rVV10 force constants by finite differences in our DFT code, 4 runs (144 to 155 atoms): 1,263 to 6,774 s each on 16 vCPUs (AMD EPYC, Intel Xeon).", "r²SCAN+rVV10 force constants by finite differences in our DFT code (11 atoms): 328 s on 8 vCPUs (AMD EPYC)."]}